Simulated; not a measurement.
{"formula": "Cs2InSb", "space_group": "Amm2", "property": "Mössbauer parameters", "of": {"nucleus": "121Sb"}, "method": {"name": "r²SCAN+rVV10", "program": "dft", "known_error": "In our tests its isomer shifts missed 16 measured ones by 0.5 mm/s on average, and its quadrupole couplings missed 83 measured ones of various elements, three of them Sb's, by 10% in the median."}, "notes": ["The parameters are for atoms at rest. Velocities are for the γ ray of 37.13 keV. The coupling is eQVzz, for the ground level's tabulated quadrupole moment Q of −543 mb (Stone, IAEA, INDC(NDS)-0833, 2021).", "The isomer shift is against InSb, from the density at the nucleus by a straight line that is fitted to the measured shifts of 16 sites. In our tests that line put InSb itself at +0.47 mm/s, and not at zero. How well it ranks similar crystals hasn't been tested.", "Spin–orbit coupling is left out, which can move the gradients at and beside In and Sb. In our tests it moved some heavy elements' by next to nothing, and Bi's in Bi₂Se₃ by over half."], "caution": "The crystal's structure or ground state is in some doubt; see the notes after the results.", "structure": {"cell": {"a": 4.6, "b": 5.828, "c": 14.31}, "sites": [["Cs", "2a", 0, 0, 0], ["Cs", "2b", 0.5, 0, 0.3003], ["In", "2a", 0, 0, 0.7075], ["Sb", "2b", 0.5, 0, 0.5843]], "relaxed_in": "r²SCAN+rVV10", "starting_structure": "a calculated one from the Alexandria database"}, "values": {"sites": {"Sb": {"isomer_shift_mm_per_s": 0.15, "quadrupole_coupling_mm_per_s": -2.46, "Vzz_1e21_V_per_m2": 5.6, "asymmetry": 0.62, "Vzz_axis": "along a"}}}, "ground_state": {"method": "r²SCAN+rVV10", "program": "dft", "energy_above_hull_meV_per_atom": 86, "magnetic_order": "none"}, "notes_on_the_results": {"notes": ["By Löwdin's projections, Sb's valence shell holds 1.57 s and 3.68 p electrons, of which the p orbital along the axis of Vzz holds 1.13 electrons, and the two across it 1.28 each on average. These counts move charge from anions to cations, so they compare only between sites with like neighbours, and to about 0.03 electron. In our tests an imbalance of under 0.2 electron followed the gradient poorly. In a few test crystals an s electron was worth about −19 mm/s of shift, and a p electron +1.", "The remaining notes are on the crystal's structure and ground state.", "In r²SCAN+rVV10, a gap as narrow as this crystal's is often half the real one, or less."]}, "run_times": {"this_property": ["r²SCAN+rVV10 single point with electric field gradients (4 atoms, 200 k-points): 9 s on 4 vCPUs (AMD EPYC).", "r²SCAN+rVV10 single point (4 atoms, 200 k-points): 10 s on 4 vCPUs (AMD EPYC).", "Together these used 76 vCPU-seconds."]}}